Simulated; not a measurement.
{"formula": "Ba12PtAu6", "space_group": "R-3", "property": "Mössbauer parameters", "of": {"nucleus": "197Au"}, "method": {"name": "r²SCAN", "program": "dft", "known_error": "Those of linear gold(I) were 11 to 38% too small, and those of square-planar gold(III) up to 1.9 mm/s off, most of all where the measured one is near zero."}, "notes": ["Spin–orbit coupling is left out, which can move the gradients at and beside Pt and Au. In our tests it moved some heavy elements' by next to nothing, and Bi's in Bi₂Se₃ by over half.", "The line was fitted to shifts from −1.47 to +2.45 mm/s, so one outside that range may be further off."], "values": {"sites": {"Au": {"isomer_shift_mm_per_s": null, "quadrupole_splitting_mm_per_s": -1.6, "Vzz_1e21_V_per_m2": -14.0, "asymmetry": 0.71, "Vzz_axis": "at 80° to its shortest bond (to Ba)"}}}, "structure": {"cell": {"a": 14.476, "c": 13.66}, "sites": [["Ba", "18f", 0.0262, 0.2154, 0.3938], ["Ba", "18f", 0.0383, 0.199, 0.8823], ["Pt", "3a", 0, 0, 0], ["Au", "18f", 0.0448, 0.2656, 0.6459]], "relaxed_in": "r²SCAN", "starting_structure": "a calculated one from the Alexandria database"}, "ground_state": {"method": "r²SCAN", "program": "dft", "energy_above_hull_meV_per_atom": 21, "magnetic_order": "none"}, "notes_on_the_results": {"notes": ["The parameters are for atoms at rest. Velocities are for the γ ray of 77.3 keV. The splitting has the sign of eQVzz, for the ground level's tabulated quadrupole moment Q of +547 mb (Stone, IAEA, INDC(NDS)-0833, 2021).", "At Au the isomer shift comes out as +7.85 mm/s.", "By Löwdin's projections in the DFT code, Au's d orbitals hold 9.71 electrons, and dxy + dx²−y² − (dxz + dyz)/2 − dz² is −0.01, with z along the axis of Vzz. These counts move charge from anions to cations, so they compare only between sites with like neighbours, and to about 0.03 electron. A positive imbalance makes Vzz more positive, but uneven p orbitals, which aren't counted, often outweigh it.", "The isomer shift is against a source in Pt, from the density at the nucleus by a straight line that is fitted to the measured shifts of 12 sites. It misses those by nearly a fifth of their range, so the shift isn't given as a value."]}, "run_times": {"this_property": ["r²SCAN single point with electric field gradients (19 atoms, 275 k-points): 54 s on 16 vCPUs (Intel Xeon).", "r²SCAN single point with electric field gradients on a coarser k-mesh as a check (19 atoms, 128 k-points): 3.9 min on 4 vCPUs (Intel Xeon).", "r²SCAN single point (19 atoms, 128 k-points): 27 s on 16 vCPUs (AMD EPYC).", "Together these used 37 vCPU-minutes."]}}